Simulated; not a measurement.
{"formula": "In2HfF6", "space_group": "P-3m1", "property": "band gap", "method": {"name": "HSE06, without phonons or spin–orbit coupling, but for the values that name the coupling", "program": "dft", "known_error": "In our tests on 31 oxides and halides of Zn, Cd, Ga, In, Ge, Sn or Sb, HSE06's gap was nearly always narrower than the measured one, by 0.55 eV on average."}, "notes": ["The change that spin–orbit coupling makes to the gap is from HSE06 made self-consistent with it."], "caution": "The crystal's structure or ground state is in some doubt; see the notes after the results.", "structure": {"cell": {"a": 5.778, "c": 6.576}, "sites": [["In", "2d", "1/3", "2/3", 0.5873], ["Hf", "1a", 0, 0, 0], ["F", "6i", 0.1625, 0.8375, 0.8223]], "relaxed_in": "r²SCAN", "starting_structure": "a calculated one from the Open Quantum Materials Database"}, "values": {"band_gap_eV": 1.62, "gap_type": "indirect", "valence_top_at": "Γ", "conduction_bottom_at": "K", "least_direct_gap_eV": 2.8, "least_direct_gap_at": "Γ", "band_gap_with_spin_orbit_eV": 1.61, "least_direct_gap_with_spin_orbit_eV": 2.66}, "ground_state": {"method": "r²SCAN", "program": "dft", "energy_above_hull_meV_per_atom": 27, "band_gap_eV": 1.29, "band_gap_with_spin_orbit_eV": 1.28, "magnetic_order": "none"}, "notes_on_the_results": {"notes": ["The remaining notes are on the crystal's structure and ground state.", "The crystal's relaxation moved far from the starting structure."]}, "run_times": {"this_property": ["HSE06 single point with band energies (9 atoms, 100 k-points, bands at 2 k-points): 20 s on 16 vCPUs (AMD EPYC).", "HSE06 single point (9 atoms, 18 k-points): 6 s on 16 vCPUs (AMD EPYC).", "HSE06+SOC single point (9 atoms, 18 k-points): 24 s on 16 vCPUs (AMD EPYC).", "Together these used 13 vCPU-minutes."]}}